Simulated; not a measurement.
{"material": "amorphous Si₆₅Ge₃₅ oxide", "nominal_atomic_percent": {"Ge": 11.67, "O": 66.67, "Si": 21.67}, "how_its_cells_were_made": "The learned potential PET-MAD-S 1.6 cooled 6 melts of about 102 atoms (starting temperature 4200 to 4500 K) at 92 to 99 K/ps, with its pressure corrected to DFT's, to 45% of their starting temperature, and then to 300 K in a few ps. VASP, in r²SCAN+rVV10 without spin, then relaxed each glass's atoms and volume at 0 K. Springs kept the hot anions from pairing. So fast a quench leaves more disorder than a real glass has, and the composition may really crystallise or unmix.", "cell": "Number 2 of 6. One cell's values scatter about the glass's.", "atoms_in_the_cell": {"Ge": 12, "O": 68, "Si": 22}, "structure": {"method": "A learned potential's quench, last relaxed in r²SCAN+rVV10 by our DFT code.", "cubic_cell_side_angstrom": 11.556, "positions_angstrom": {"Ge": [[3.27, 3.18, 4.12], [2.5, 1.84, 10.26], [5.88, 4.78, 3.17], [10.12, 4.87, 9.1], [1.68, 4.41, 8.56], [6.01, 8.54, 4.73], [5.54, 11.32, 0.45], [5.67, 6.78, 7.68], [10.59, 7.73, 7.77], [5.01, 8.76, 9.99], [5.76, 6.41, 0.52], [6.06, 3.45, 11.13]], "O": [[9.29, 8.64, 2.0], [2.21, 9.47, 2.77], [3.0, 2.08, 5.41], [9.77, 5.43, 10.71], [11.46, 8.18, 9.26], [7.23, 7.99, 3.6], [1.86, 6.64, 5.42], [7.76, 3.72, 11.3], [3.4, 7.97, 9.97], [7.48, 6.33, 0.2], [3.35, 2.14, 2.74], [5.1, 4.9, 11.35], [1.82, 6.02, 9.19], [0.1, 9.65, 1.13], [5.84, 1.05, 3.27], [3.97, 6.48, 7.77], [0.33, 0.65, 7.48], [1.53, 0.28, 1.91], [5.28, 7.99, 0.1], [4.45, 9.89, 8.6], [5.69, 2.97, 9.53], [8.06, 1.64, 2.0], [11.08, 2.21, 5.5], [2.16, 9.26, 5.31], [6.09, 3.47, 2.0], [0.89, 1.25, 9.99], [2.08, 8.15, 7.63], [3.71, 0.6, 9.95], [5.37, 0.98, 5.76], [9.36, 8.93, 8.26], [9.51, 9.0, 4.58], [2.08, 4.39, 6.87], [9.4, 1.49, 7.42], [11.43, 4.89, 5.61], [9.91, 3.9, 3.78], [11.44, 8.12, 6.3], [9.49, 11.1, 1.0], [8.81, 11.24, 3.51], [6.25, 5.12, 7.85], [3.43, 0.53, 7.41], [5.39, 6.16, 2.25], [9.14, 3.81, 6.24], [0.03, 3.94, 8.89], [4.38, 8.41, 4.08], [2.75, 3.33, 9.39], [2.7, 2.14, 0.38], [4.55, 3.02, 7.24], [5.75, 10.31, 10.68], [6.17, 7.51, 6.14], [8.88, 3.7, 8.83], [4.75, 4.14, 4.31], [1.99, 4.33, 4.18], [6.16, 7.76, 9.04], [6.89, 10.94, 1.55], [9.1, 4.89, 1.62], [7.47, 4.9, 3.84], [10.85, 10.81, 9.52], [9.65, 9.02, 11.01], [3.88, 10.98, 4.16], [9.46, 6.56, 3.62], [6.32, 10.28, 4.8], [7.05, 2.66, 7.35], [11.42, 10.58, 3.52], [10.02, 6.1, 7.86], [1.88, 10.63, 8.89], [5.9, 1.66, 0.47], [4.02, 11.49, 1.28], [10.22, 11.24, 5.73]], "Si": [[3.43, 11.1, 8.7], [8.97, 5.07, 3.2], [2.89, 1.1, 1.6], [10.42, 3.68, 5.28], [3.17, 9.51, 4.07], [2.82, 7.2, 8.69], [1.47, 5.08, 5.53], [10.66, 1.01, 6.52], [0.58, 0.04, 8.96], [8.34, 0.03, 2.01], [10.04, 9.57, 0.91], [5.87, 3.54, 8.01], [10.01, 10.52, 4.33], [0.93, 10.38, 2.32], [4.11, 1.66, 6.5], [5.37, 0.01, 4.48], [10.3, 9.3, 9.57], [1.51, 8.05, 6.15], [6.48, 1.92, 2.08], [8.62, 2.9, 7.46], [8.53, 5.1, 0.15], [8.85, 8.04, 3.45]]}}, "density": {"method": "The volume that VASP's r²SCAN+rVV10 gave after the learned potential's quench.", "known_error": "It was 4% from the measured density (root mean square) in 45 oxide glasses and dense films.", "g_per_cm3": 2.77}, "thermal_conductivity": {"method": "Calculated by the harmonic theory of Allen and Feldman, in r²SCAN+rVV10 without spin, by our plane-wave PAW DFT code. That relaxed the cell's atoms again at its volume, to 0.003 eV/Å, and found its force constants by perturbation theory, at 500 eV and Γ. They were interpolated to 4×4×4 wavevectors, with the long-ranged forces of the Born charges. A mode's diffusivity sums its couplings to the others by the heat flux, and we gave that sum's delta function a Gaussian's standard deviation of 1.4 meV, which is four spacings of the lower half of the modes. The modes have Bose–Einstein statistics, and the structure is frozen at every temperature. Anharmonicity, the long free paths of sound waves, any electrons' heat and a film's interfaces are left out.", "known_error": "It usually reads low, and it failed its check on films. For about 55 bulk oxide glasses at room temperature, it gave a median 0.8 of the measured value, and 0.65 to 1.1 for eight in ten. About a quarter of those were measured as diffusivities, which we multiplied by our own heat capacities. For 19 oxide and nitride films the median was 0.8 too, but that range was 0.5 to 1.6, and it predicted the changes between one laboratory's films no better than assuming none. In–Zn and In–Ga–Zn oxides read 0.45 to 0.75, and no oxide of Hf or Zr could be checked. Other temperatures are nearly unchecked, and the cold values can be much lower still, as Si₃N₄'s was at 100 K.", "at_300_k_w_per_m_k": 0.735, "along_x_y_and_z_at_300_k_w_per_m_k": [0.727, 0.754, 0.726], "by_temperature_w_per_m_k": {"100 K": 0.414, "150 K": 0.547, "200 K": 0.633, "250 K": 0.692, "300 K": 0.735, "400 K": 0.795, "500 K": 0.832, "600 K": 0.857}}, "dielectric_response": {"method": "Perturbation theory in r²SCAN+rVV10 by our DFT code, on a shifted 2×2×2 mesh, with the ions' part from the harmonic modes at Γ. One soft mode can dominate that part in a cell.", "known_error": "These weren't themselves checked against measurements. In 356 oxide cells both constants were a median 2% above those of a method in VASP, whose static constant erred by about 25% against measured oxides. That one was 1.6 to 1.8 times too high for five of nine films with much La or Zr, and only 0.4 to 0.6 of the four highest measured constants, those of Nb₂O₅, SrTa₂O₆, LaLuO₃ and a bismuth borate.", "electronic_dielectric_constant": 2.33, "static_dielectric_constant": 4.43, "mean_born_charges_e": {"Ge": 3.25, "O": -1.61, "Si": 3.21}}, "run_times": ["r²SCAN+rVV10 relaxation, perturbation theory with a field and Allen–Feldman sums in our DFT code (102 atoms): 587 s on 16 vCPUs (AMD EPYC)."]}